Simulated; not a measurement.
{"property": "capture of carriers at a defect's level", "host": "monoclinic ZrO₂", "formula": "ZrO2", "space_group": "P2_1/c", "defect": "an interstitial C", "symbol": "C_i", "level": "(-3/-4)", "method": "Every value is calculated by DFT, and not measured, in our plane-wave PAW DFT code. Each is under its method's name: the screened hybrid HSE06; DD-r²SCAN, which is r²SCAN with a share of 1/ε∞ = 0.206 of unscreened exact exchange; the middle-range hybrid HISS; or plain r²SCAN, whose gap is too narrow. The cell has 144 sites, on r²SCAN's lattice, with one mean-value k-point and smooth cutoffs centred on 510 eV (HSE06 and HISS) and 540 eV (DD-r²SCAN and r²SCAN). Each charge's start came from a search of many sites, shapes and spins in r²SCAN and HSE06. HSE06 relaxed those starts. To find two states that a downhill path joins, one charge's structure is then given the other charge and relaxed. Each method relaxed both states at those spins, and followed each along the line through the minima, with closed shells kept unpolarised. Lower electronic states were searched for at both minima's structures, and not at the other points. The points take a looser SCF tolerance than the default, which moved a test's energy by under 0.2 meV. Where the carrier leaves its orbital on the defect, the difference of the two curves is extended as a straight line. Levels have Kumagai and Oba's correction (Phys. Rev. B 89, 195205), and count from that method's own band edges. The ions beyond the cell are added, as a second vibration that a point charge displaces, to the relaxation energies, Huang–Rhys factors, light, barriers and cross-sections. Cross-sections follow Alkauskas, Yan and Van de Walle (Phys. Rev. B 90, 075202), on each method's anharmonic curves. All take HSE06's electron–phonon coupling with the bands within 26 meV of the edge, uncorrected for the cell's charge, and a point charge's Sommerfeld factor at HSE06's harmonic mean mass. That analysis is by our own code. There is no spin–orbit coupling, dispersion term, vibrational entropy or narrowing of the gap by vibrations.", "lab_check": {"result": "This kind missed most of the marks that were set before it was compared with measurements. Only its levels passed. The figures are HSE06's, mostly for Si, Ge and GaN, and no gate oxide or silicon nitride was checked.", "levels": "Passed in HSE06 and DD-r²SCAN, and missed in the other two. 55 of 57 were found, and missed by 0.13 eV on average (10% of the gap), and by up to 0.67. DD-r²SCAN's missed by 0.13, HISS's by 0.18 and r²SCAN's by 0.28. Differences within a host missed by 0.14 eV, which is 90% of their mean size, though those over 0.2 eV had the right sign in 93% of pairs. The only three in oxides (Ga₂O₃ and ZnO) were all about 0.4 eV too shallow (34 to 71% of their depth). HSE06's gaps of GaN and AlN are 8% too narrow, and the other hybrids' 5 to 16% too wide. Oxides' gaps may be further off.", "relaxation_energies": "Missed. 20 were too large by 0.17 eV on average (53% of the measured mean), as an offset and not a factor, and the other hybrids' were larger still. In GaN about 0.07 eV of that comes from how the measured ones are defined. Changes within a host were good to 28%, and those over 0.1 eV had the right sign in 96% of pairs. Ten phonon energies were 37% too low, largely as they leave out the ions beyond the cell.", "light": "Missed. All 16 energies were too low, by 0.45 eV on average (17%; DD-r²SCAN's missed by 12% and HISS's by 11%) and by up to 1.3 in ZnO, though changes over 0.2 eV within a host all had the right sign. Ten widths in GaN were within 11% on average, but their order was unreliable.", "cross_sections": "Missed badly. 30 of 44 got a value. The 16 that release under three times their relaxation energy were off by a median factor of 10, and by up to 10⁵. The other 14 were off by a median factor of about 6,000, and by up to 10¹⁰ or more, nearly all too low, as were all 7 at attractive centres.", "barriers": "Missed. The cross-sections' own had a value for only 11, which missed by 0.02 eV on average, or as much as their size. Of the 16 classical barriers on the curves, 8 were under 0.1 eV, and the rest were 0.12 to 2.3 eV. So a high barrier or a small cross-section here doesn't show that the real capture is slow."}, "known_error": "A random sample, of 69 levels of 25 defects, was repeated in HSE06 in a cell about twice as large, at one k-point. In gaps over 2 eV the levels moved by 0.3% of the gap on average, the relaxation energies by 1.5% of their mean and the barriers by 5% of theirs. In narrower gaps those were 1.3%, 7% and 27%, the last mostly in a few cases. Cross-sections typically moved under twofold, but at worst by over 10⁵ (in Ge). By the later, fuller set of those repeats, about one in nine distances between the minima, and one in seven Huang–Rhys factors, moved by 10% or more. Searching 26 crossings in all coordinates changed their barriers by about 20% of their mean, and lowered 5 by over 0.1 eV. In a small cell, VASP's HSE06 repeated 172 sums of the two relaxation energies to 0.3% of their mean in the wider gaps, and to 0.5% in the narrower. In one more it ended in another electronic state, and was 55% higher. A barrier that rests on an extended curve is rough. Searching 47 defects again, with three times the random moves, found a state that was over 0.1 eV lower at 5 of their 154 stable charges (3%), all in oxides.", "definitions": "Q is the mass-weighted distance along the straight line from the higher charge's minimum (x = 0) to the lower's (x = 1). A charge's relaxation energy is its energy at the other's structure above its own minimum. Its phonon energy is from the cell's curvature along Q about that minimum, and its Huang–Rhys factor counts the phonons in its relaxation. A barrier on the curves is the least classical energy at which the two states meet, with the carrier at its band's edge. Tunnelling or a crossing off the line can make a real activation energy far lower, and a repulsive centre's field adds to it. Marcus's is (released − λ)²/4λ, for the mean relaxation energy λ, where the two are within twofold. A capture is inverted if it releases more than the final charge's relaxation energy. Light's energies are vertical ones, between the level and that band's edge. They're given where they lie in the gap and both charges keep the carrier on the defect, and don't show that it glows. A width is at half height, for a Gaussian. It takes one vibration along the line for all those in the cell, and so is narrower than they would give wherever soft and stiff ones both take part. A cross-section is for direct capture by many phonons alone, into one final structure, and is the coefficient over √(3kT/m), with the density-of-states mass. It leaves out capture through excited or hydrogen-like states, other vibrations, Auger capture and light, so a real one can be far larger. The carrier is taken to be in its band, though many oxides trap holes by themselves. A host's atom between the sites, with an empty site beside it, has sometimes just swung aside by about 1 Å, with its bonds whole. A small v is a vacancy.", "notes_with_values_in_HSE06_unless_they_name_another_method": ["In this host HSE06 traps a hole with no defect, about 0.18 eV from its band's edge. So a defect binds one only by as much as its level is deeper than that.", "Some of these results are doubtful; see the notes after them."], "band_gap_eV": {"HSE06": 5.29, "DD-r²SCAN": 6.01, "HISS": 6.14, "r²SCAN": 4.15}, "level_above_valence_band_eV": {"HSE06": 3.45, "DD-r²SCAN": 3.91, "HISS": 4.17, "r²SCAN": 2.74}, "distance_between_the_minima_u½Å": {"HSE06": 6.23, "DD-r²SCAN": 6.06, "HISS": 6.18, "r²SCAN": 5.77}, "longest_move_of_an_atom_Å": {"HSE06": 0.48, "DD-r²SCAN": 0.48, "HISS": 0.47, "r²SCAN": 0.49}, "part_of_each_relaxation_energy_from_ions_beyond_the_cell_eV": 0.27, "states": [{"charge": -3, "net_spin_μB": 1, "structure_in_HSE06": "One O lies between the sites, with 3 Zr at 2.07 to 2.24 Å and 5 O at 2.37 to 2.64 Å. One O lies between the sites, with 4 Zr at 2.12 to 2.69 Å, 5 O at 2.37 to 2.70 Å and 1 C at 2.42 Å. One C lies 0.71 Å from a 3-fold site of O, with 3 Zr at 2.09 to 2.15 Å and 3 O at 2.42 to 2.68 Å. A 3-fold site of O is empty, 1.40 Å from the O, 1.01 Å from the O and 3.17 Å from the C.", "relaxation_energy_eV": {"HSE06": 1.29, "DD-r²SCAN": 1.31, "HISS": 1.39, "r²SCAN": 1.15}, "phonon_energy_meV": {"HSE06": 20, "DD-r²SCAN": 21, "HISS": 21, "r²SCAN": 20}, "Huang_Rhys_factor": {"HSE06": 53.0, "DD-r²SCAN": 53.0, "HISS": 55.0, "r²SCAN": 48.0}}, {"charge": -4, "net_spin_μB": 0, "structure_in_HSE06": "One O lies between the sites, with 4 Zr at 2.15 to 2.33 Å, 5 O at 2.42 to 2.74 Å and 1 C at 2.64 Å. One C lies between the sites, with 4 Zr at 2.08 to 2.26 Å and 3 O at 2.53 to 2.64 Å. A 3-fold site of O is empty, 1.32 Å from the O, 1.14 Å from the O and 3.41 Å from the C. A 3-fold site of O is empty, 4.11 Å from the O, 1.87 Å from the O and 1.03 Å from the C. The two empty sites are 2.80 Å apart.", "relaxation_energy_eV": {"HSE06": 1.34, "DD-r²SCAN": 1.36, "HISS": 1.43, "r²SCAN": 1.25}, "phonon_energy_meV": {"HSE06": 23, "DD-r²SCAN": 23, "HISS": 24, "r²SCAN": 23}, "Huang_Rhys_factor": {"HSE06": 49.0, "DD-r²SCAN": 50.0, "HISS": 52.0, "r²SCAN": 46.0}}], "electron_capture": {"reaction": "C_i(-3) + e⁻ → C_i(-4)", "centre": "repulsive", "energy_released_eV": {"HSE06": 1.84, "DD-r²SCAN": 2.1, "HISS": 1.97, "r²SCAN": 1.41}, "barrier_on_the_curves_eV": {"r²SCAN": 0.01}, "Marcus's_barrier_eV": {"HSE06": 0.05, "DD-r²SCAN": 0.11, "HISS": 0.05, "r²SCAN": 0.01}, "emitted_light_eV": {"HSE06": 0.5, "DD-r²SCAN": 0.74, "HISS": 0.54, "r²SCAN": 0.16}, "its_width_at_0_K_eV": {"DD-r²SCAN": 0.43}, "absorbed_light_that_frees_the_carrier_eV": {"HSE06": 3.13, "DD-r²SCAN": 3.41, "HISS": 3.36, "r²SCAN": 2.57}, "doubts_on_the_cross_section": "With the coupling at C_i(-3) instead, HSE06 gives 2.3e-22 cm². A point charge overstates the repulsion of so heavy or weakly screened a carrier.", "direct_multiphonon_cross_section_at_300_K_cm²": {"HSE06": 2.2e-20, "DD-r²SCAN": 2e-21, "HISS": 1.8e-20, "r²SCAN": 1.8e-19}, "its_range_among_the_hybrids_in_decades": 1.0, "in_HSE06": {"coupling_eV_per_u½Å": 0.013, "coupling_taken_at": "C_i(-4)", "Sommerfeld_factor_at_300_K": 9.5e-06, "coefficient_at_300_K_cm³_per_s": 1.5e-13, "cross_section_cm²": {"150 K": 4.5e-22, "450 K": 1.7e-19}, "its_activation_energy_near_300_K_eV": 0.13}}, "hole_capture": {"reaction": "C_i(-4) + h⁺ → C_i(-3)", "centre": "attractive", "energy_released_eV": {"HSE06": 3.45, "DD-r²SCAN": 3.91, "HISS": 4.17, "r²SCAN": 2.74}, "barrier_rests_on_an_extended_curve_in": "HSE06", "barrier_on_the_curves_eV": {"DD-r²SCAN": "not found, as too few points count", "HISS": "not found, as too few points count"}, "Marcus's_barrier_eV": {"HSE06": 0.86, "DD-r²SCAN": 1.24, "HISS": 1.35, "r²SCAN": 0.49}, "emitted_light_eV": {"HSE06": 2.16, "DD-r²SCAN": 2.6, "HISS": 2.78, "r²SCAN": 1.59}, "its_width_at_0_K_eV": {"HSE06": 0.43, "DD-r²SCAN": 0.44, "HISS": 0.45, "r²SCAN": 0.43}, "absorbed_light_that_frees_the_carrier_eV": {"HSE06": 4.79, "DD-r²SCAN": 5.27, "HISS": 5.6, "r²SCAN": 3.99}, "doubts_on_the_cross_section": "An attractive centre often captures much faster through its hydrogen-like states.", "direct_multiphonon_cross_section_at_300_K_cm²": {"HSE06": "under 1e-24", "r²SCAN": 9.5e-22}, "in_HSE06": {"coupling_eV_per_u½Å": 0.0031, "coupling_taken_at": "C_i(-3)", "Sommerfeld_factor_at_300_K": 52.0}}, "agreement_between_methods": {"the_level_lies": {"in the gap's upper half": "HSE06, DD-r²SCAN, HISS and r²SCAN"}, "the_lower_barrier_on_the_curves_is": {"the electron's": "HSE06 and r²SCAN"}, "the_electron's_capture_is": {"inverted": "HSE06, DD-r²SCAN, HISS and r²SCAN"}, "the_hole's_capture_is": {"inverted": "HSE06, DD-r²SCAN, HISS and r²SCAN"}, "range_of_λ_among_the_hybrids_as_percent_of_its_mean": 7}, "atoms_in_HSE06": {"orbital_that_takes_the_carrier": "By Löwdin's projections at x = 0.4 and one k-point, which can make like atoms differ, it has 44% on C1 (mostly p), 10% on Zr4 (mostly d), 9% on Zr5 (mostly d), 7% on Zr3 (mostly d), 6% on O2 (mostly p) and 5% on O4 (mostly p), and 2% on the half of the atoms that is furthest from the defect.", "bonds_and_near_distances_that_change_most_Å_from_-3_to_-4": ["Zr7–C1 2.971 → 2.259", "Zr7–O11 2.181 → 2.707", "Zr3–O2 2.694 → 2.326", "Zr3–O10 2.265 → 2.578", "O9–Zr7 2.290 → 2.513", "Zr3–O8 2.471 → 2.647"], "columns": "atom | place at x = 0, in Å from the defect's middle | move to x = 1, in Å | moments at x = 0 and 1, in μB | Bader charges likewise", "nearest_atoms": ["C1 | -0.56 -0.27 2.43 | -0.06 0.21 0.25 | 0.49 0.00 | -1.42 -1.80", "O1 | 0.57 0.65 -1.86 | -0.03 -0.01 0.08 | 0.01 0.00 | -1.31 -1.32", "O2 | -0.18 -0.52 0.06 | -0.06 -0.09 0.07 | 0.09 0.00 | -1.31 -1.36", "Zr1 | -1.24 1.08 -0.96 | -0.05 0.03 -0.04 | 0.01 0.00 | 2.71 2.70", "Zr2 | 1.21 -1.28 -1.36 | -0.01 -0.01 0.02 | 0.01 0.00 | 2.70 2.70", "Zr3 | -1.89 -1.73 1.75 | 0.17 0.21 -0.07 | 0.05 0.00 | 2.54 2.52", "Zr4 | 0.95 0.76 1.40 | -0.11 -0.03 0.02 | 0.08 0.00 | 2.54 2.52", "Zr5 | 0.49 -1.37 3.94 | -0.04 0.04 0.04 | 0.09 0.00 | 2.57 2.53", "Zr6 | 1.64 0.75 -3.83 | 0.01 0.01 0.00 | 0.00 0.00 | 2.72 2.71", "O3 | 0.73 -1.06 -3.53 | -0.02 0.04 0.03 | 0.00 0.00 | -1.32 -1.32", "O4 | -0.79 -0.01 4.86 | -0.08 -0.34 0.33 | 0.08 0.00 | -1.32 -1.32", "O5 | -0.64 2.02 0.81 | -0.03 0.00 -0.03 | 0.00 0.00 | -1.34 -1.34", "O6 | -0.48 2.92 -1.63 | 0.00 0.02 -0.01 | 0.00 0.00 | -1.32 -1.32", "O7 | 2.46 -0.30 0.30 | -0.04 0.00 0.02 | 0.00 0.00 | -1.40 -1.41", "Zr7 | -2.37 1.18 4.30 | 0.32 -0.26 -0.16 | 0.02 0.00 | 2.71 2.59", "O8 | -3.16 -2.92 0.00 | -0.02 0.01 -0.03 | 0.00 0.00 | -1.39 -1.39", "O9 | -3.52 2.27 2.65 | -0.01 0.00 -0.03 | 0.00 0.00 | -1.40 -1.40", "O10 | -3.56 -2.93 2.70 | -0.03 -0.02 0.02 | 0.00 0.00 | -1.40 -1.40", "O11 | -3.95 2.32 5.28 | -0.07 0.03 0.06 | 0.00 0.00 | -1.40 -1.39"]}, "curves_in_HSE06": {"columns": "x | Q in u½Å | the cell's energy in eV above its own minimum, of C_i(-3) | of C_i(-4). Brackets mark a point that the curve leaves out, as one charge's electrons are changing their state there or before it, and a dash one that wasn't obtained.", "points": ["-0.84 | -5.21 | 2.657 | 4.849", "-0.66 | -4.13 | 1.448 | 3.473", "-0.48 | -2.96 | 0.641 | 2.448", "-0.31 | -1.93 | 0.236 | 1.817", "0.00 | 0.00 | 0.000 | 1.072", "0.20 | 1.25 | 0.064 | 0.753", "0.40 | 2.49 | 0.217 | 0.489", "0.60 | 3.74 | 0.420 | 0.259", "0.80 | 4.98 | 0.670 | 0.079", "1.00 | 6.23 | 1.016 | 0.000", "1.28 | 7.98 | 1.884 | 0.256", "1.41 | 8.81 | 2.563 | 0.640", "1.57 | 9.80 | (3.722) | 1.453", "1.72 | 10.70 | (5.199) | 2.662"]}, "host_crystal": {"primitive_cell_Å": ["5.1534 0.0000 -0.0098", "0.0000 5.2249 0.0000", "-0.8617 0.0000 5.2606"], "supercell_matrix": [[-1, -2, -1], [1, -2, 1], [-2, 1, 1]], "nearest_image_Å": 12.5, "means_over_directions_in_r²SCAN": {"optical_permittivity": 4.86, "static_permittivity": 20.1, "mean_longitudinal_optical_phonon_meV": 87}, "masses_of_one_band_and_valley_in_HSE06": {"electron": {"density_of_states": 3.1, "harmonic_mean": 1.4}, "hole": {"density_of_states": 3.3, "harmonic_mean": 2.6}}}, "notes_on_the_results": {"notes_with_values_in_HSE06_unless_they_name_another_method": ["This C_i(-3) lies 0.45 eV above the lowest that was found at that charge, and so is metastable. The level between the two charges' lowest states is at 3.90 eV from the valence band's edge.", "C_i(-3) is never the lowest charge (a negative U), by at least 0.99 eV: -2 and -4 are equal at 4.89 eV from the valence band's edge.", "The search for starts, in HSE06 or r²SCAN, met a state well under its own lowest C_i(-4), at this charge or another, in which the host had rearranged further or another defect had formed. That state wasn't taken as a start."]}, "run_times": ["HSE06 relaxation and search for lower electronic states in our DFT code, 4 runs (145 atoms): 23 to 32 s each on one H100.", "HSE06 in our DFT code: both charges' relaxations, the points of both curves, and the searches for lower electronic states (145 atoms): 253 s on one H100.", "HSE06 relaxation of the perfect supercell, and band edges in the primitive cell, in our DFT code (144 atoms): 16 s on one H200.", "HSE06 electron–phonon couplings with the band edges in our DFT code (145 atoms): 131 s on one H100.", "DD-r²SCAN in our DFT code: both charges' relaxations, the points of both curves, and the searches for lower electronic states (145 atoms): 257 s on one H100.", "DD-r²SCAN relaxation of the perfect supercell, and band edges in the primitive cell, in our DFT code (144 atoms): 24 s on one H200.", "HISS in our DFT code: both charges' relaxations, the points of both curves, and the searches for lower electronic states (145 atoms): 262 s on one H100.", "HISS relaxation of the perfect supercell, and band edges in the primitive cell, in our DFT code (144 atoms): 33 s on one H200.", "r²SCAN in our DFT code: both charges' relaxations, the points of both curves, and the searches for lower electronic states (145 atoms): 569 s on 32 vCPUs (AMD EPYC).", "r²SCAN relaxation of the perfect supercell, and band edges in the primitive cell, in our DFT code (144 atoms): 12 s on 32 vCPUs (AMD EPYC)."]}